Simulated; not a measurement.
{"material": "amorphous Sn₄₅Al₂₈In₂₇ oxide", "family": "amorphous oxide semiconductors", "design": {"base": "Sn", "second": "Al", "second_percent": 28, "third": "In", "third_percent": 27, "fourth": null, "fourth_percent": 0}, "nominal_atomic_percent": {"Al": 10.28, "In": 9.91, "O": 63.3, "Sn": 16.51}, "method": "One cell of this glass, which learned potentials quenched from the melt and DFT then relaxed. One cell's values scatter about the glass's. Springs kept the hot anions from pairing. So fast a quench leaves more disorder than a real glass has, and the composition may really crystallise or unmix. VASP then calculated the cells in r²SCAN+rVV10 at one k-point, without spin. A cell counts as relaxed if no force is over 0.15 eV/Å. A learned potential proposes how the ions follow a strain or a field, and directions in which it slides are pinned. That can leave one cell's modulus a fifth too high. The moduli are Voigt's averages, an upper bound. Neighbours are counted within 1.32 times the cation's usual distance to its three nearest anions, and their means are over the cations. The mean bond length averages each kind of bond's median. The formation energy is from the elements' crystals and molecules, whose runs had their own cutoff and k-meshes, with no correction. The electrons' responses are plain r²SCAN's. ε∞ is from our DFT code, by perturbation theory on a 3×3×3 mesh, with the cells as VASP had relaxed them. The ions' part of κ is VASP's, with Born charges from a finite field at one k-point. The spectrum is VASP's, of independent electrons on a 3×3×3 mesh, with the empty bands raised by HSE06's shift. Tauc's line is fitted where α is 30,000 to 200,000 per cm, and no gap is given where it ends well below the cells' lowest transitions. The index is at 633 nm, from our DFT code's ε∞, with that spectrum's dispersion.", "check_against_measurements": {"summary": "Against measurements on dense films and bulk glasses of oxides and oxynitrides, this method's mean error, and its root-mean-square error in a change, were: density 1% low and 5% (45 cases); Young's modulus 18% low and 21% (29 cases); index 1% high and 3% (34 cases); dielectric constant κ 3% low and 37% (76 cases); Tauc gap 13% low and 23% (31 cases, and 1 with no value). Over amorphous materials of all sorts, they were 1% high and 2% for 50 bond lengths, and 1% high and 13% for 53 coordination numbers. No formation energy or thermal conductivity was compared. Those cases had ε∞ from VASP's finite field at one k-point, so the index and κ with our DFT code's ε∞ haven't been compared with measurements.", "properties": {"density": {"bar": "met", "least_change_taken_as_resolved": "12%"}, "Young's modulus": {"bar": "missed, with an error in a change of 21% (23% among films), against a bar of 11% and 64% for predicting no change", "least_change_taken_as_resolved": "26%"}, "refractive index": {"bar": "missed, with an error in a change of 4.1% among films, against a bar of 3.5% and 19% for predicting no change", "least_change_taken_as_resolved": "7%"}, "dielectric constant κ": {"bar": "missed, with an error in a change of 37% (45% among films), against a bar of 15% and 90% for predicting no change", "least_change_taken_as_resolved": "57%"}, "mean bond length": {"bar": "missed, with an error in a change of 2.7% among films, against a bar of 2% and 22% for predicting no change", "least_change_taken_as_resolved": "4%"}, "mean coordination number": {"bar": "missed, with an error in a change of 13% (15% among films), against a bar of 10% and 69% for predicting no change", "least_change_taken_as_resolved": "17%"}}}, "atoms_in_the_cell": {"Al": 11, "In": 9, "O": 64, "Sn": 17}, "density_g_per_cm3": 5.979, "youngs_modulus_gpa": 121.065, "mean_coordination": 5.568, "mean_bond_length_angstrom": 2.019, "formation_energy_ev_per_atom": -2.156, "static_dielectric_constant": 13.797, "refractive_index": 2.029, "bulk_modulus_gpa": 122.602, "shear_modulus_gpa": 45.328, "electronic_dielectric_constant": 3.962, "hse06_gap_between_levels_at_gamma_ev": 2.807, "failures": [], "structure_from_the_learned_potential": {"cubic_cell_side_angstrom": 10.688, "positions_angstrom": {"Al": [[1.695, 7.903, 7.272], [8.27, 5.073, 2.226], [1.481, 6.822, 10.178], [9.961, 0.387, 0.551], [3.926, 10.459, 6.902], [3.277, 4.417, 3.287], [9.432, 4.81, 6.885], [9.879, 7.083, 4.624], [2.393, 4.746, 6.595], [6.999, 8.705, 9.83], [10.262, 9.354, 5.689]], "In": [[6.696, 1.419, 10.338], [1.851, 0.142, 8.931], [1.591, 1.843, 5.511], [0.831, 3.505, 8.723], [0.347, 4.517, 0.97], [4.398, 9.15, 0.507], [2.144, 7.311, 2.491], [8.437, 2.16, 4.265], [6.804, 8.728, 6.136]], "O": [[10.022, 8.762, 3.974], [6.006, 6.477, 4.578], [6.828, 9.119, 4.022], [4.8, 3.658, 3.789], [2.674, 6.517, 6.783], [8.237, 0.54, 0.771], [0.561, 6.965, 1.034], [5.913, 2.62, 8.537], [2.967, 1.433, 3.035], [8.517, 0.858, 6.139], [0.622, 0.015, 5.024], [8.618, 6.751, 2.997], [2.143, 9.372, 2.915], [6.566, 5.711, 1.708], [7.232, 3.334, 0.501], [0.852, 1.613, 7.508], [3.01, 7.227, 0.285], [9.339, 5.91, 8.299], [10.44, 2.69, 4.82], [10.581, 0.492, 9.625], [8.79, 8.255, 10.059], [0.573, 1.105, 1.633], [9.022, 5.646, 0.631], [2.722, 10.349, 0.14], [7.427, 8.623, 1.464], [10.269, 9.477, 1.331], [7.407, 4.058, 3.464], [0.5, 7.857, 6.041], [6.91, 5.596, 9.522], [8.794, 7.991, 5.984], [3.379, 0.732, 5.501], [6.676, 2.554, 5.51], [5.544, 7.656, 10.075], [0.598, 6.398, 3.683], [5.05, 10.266, 2.276], [0.606, 4.626, 6.955], [4.083, 8.918, 5.156], [6.668, 1.653, 2.854], [1.41, 5.111, 9.974], [5.344, 7.423, 7.045], [2.252, 3.929, 4.966], [2.789, 3.495, 7.743], [3.715, 0.925, 8.297], [4.163, 4.536, 1.551], [6.009, 10.139, 10.242], [1.718, 4.087, 2.491], [5.7, 10.476, 6.713], [0.829, 7.729, 8.82], [7.471, 8.636, 8.116], [9.062, 3.283, 7.855], [2.64, 9.373, 7.553], [3.286, 6.139, 3.822], [4.676, 2.106, 0.463], [4.705, 7.579, 2.013], [9.736, 4.091, 2.542], [10.033, 3.292, 10.254], [7.857, 0.86, 8.686], [10.14, 9.761, 7.44], [4.576, 4.948, 6.303], [4.42, 4.946, 9.382], [2.202, 2.396, 10.141], [9.009, 0.42, 3.302], [7.28, 5.036, 6.695], [9.52, 5.385, 5.208]], "Sn": [[9.638, 1.034, 7.845], [8.458, 4.43, 9.706], [4.862, 6.074, 0.427], [6.518, 7.431, 2.891], [2.601, 1.406, 1.129], [4.171, 6.932, 5.453], [6.75, 1.429, 7.101], [5.769, 5.657, 7.938], [9.344, 7.686, 1.204], [0.335, 4.443, 4.078], [7.245, 10.472, 2.449], [0.238, 10.308, 3.084], [4.002, 2.827, 9.166], [3.723, 10.371, 3.78], [5.802, 3.294, 2.019], [9.383, 7.924, 8.108], [6.199, 4.444, 5.077]]}}, "structure_relaxed_by_dft": {"cubic_cell_side_angstrom": 10.669, "positions_angstrom": {"Al": [[1.694, 7.89, 7.254], [8.256, 5.067, 2.225], [1.478, 6.809, 10.155], [9.94, 0.4, 0.55], [3.926, 10.433, 6.894], [3.266, 4.403, 3.285], [9.404, 4.8, 6.862], [9.86, 7.067, 4.615], [2.407, 4.735, 6.573], [6.986, 8.692, 9.821], [10.251, 9.332, 5.672]], "In": [[6.675, 1.417, 10.32], [1.85, 0.141, 8.925], [1.602, 1.847, 5.507], [0.818, 3.495, 8.689], [0.346, 4.486, 0.964], [4.38, 9.144, 0.507], [2.144, 7.306, 2.488], [8.429, 2.16, 4.252], [6.808, 8.713, 6.128]], "O": [[10.009, 8.741, 3.953], [5.993, 6.464, 4.566], [6.817, 9.106, 4.019], [4.789, 3.649, 3.783], [2.673, 6.503, 6.778], [8.217, 0.543, 0.77], [0.567, 6.959, 1.03], [5.906, 2.642, 8.507], [2.945, 1.44, 3.049], [8.502, 0.834, 6.122], [0.629, 0.017, 5.018], [8.597, 6.742, 2.993], [2.143, 9.361, 2.919], [6.548, 5.691, 1.707], [7.216, 3.331, 0.494], [0.855, 1.606, 7.494], [3.006, 7.214, 0.275], [9.324, 5.889, 8.283], [10.421, 2.677, 4.823], [10.557, 0.485, 9.605], [8.773, 8.226, 10.046], [0.564, 1.121, 1.632], [9.011, 5.629, 0.632], [2.709, 10.348, 0.161], [7.406, 8.607, 1.451], [10.253, 9.469, 1.326], [7.396, 4.056, 3.463], [0.518, 7.836, 6.003], [6.902, 5.594, 9.508], [8.792, 7.968, 5.971], [3.386, 0.74, 5.503], [6.666, 2.548, 5.503], [5.534, 7.642, 10.054], [0.597, 6.376, 3.664], [5.044, 10.248, 2.282], [0.608, 4.617, 6.915], [4.057, 8.907, 5.161], [6.648, 1.654, 2.846], [1.39, 5.1, 9.941], [5.337, 7.409, 7.037], [2.258, 3.922, 4.944], [2.786, 3.477, 7.715], [3.722, 0.922, 8.291], [4.146, 4.536, 1.552], [5.99, 10.126, 10.223], [1.719, 4.048, 2.473], [5.695, 10.456, 6.69], [0.819, 7.715, 8.798], [7.458, 8.622, 8.107], [9.047, 3.272, 7.833], [2.642, 9.353, 7.548], [3.278, 6.127, 3.817], [4.66, 2.112, 0.468], [4.685, 7.571, 2.016], [9.713, 4.068, 2.543], [10.009, 3.264, 10.238], [7.845, 0.86, 8.675], [10.131, 9.73, 7.427], [4.556, 4.929, 6.29], [4.408, 4.934, 9.368], [2.186, 2.405, 10.119], [8.991, 0.416, 3.299], [7.269, 5.028, 6.686], [9.49, 5.369, 5.187]], "Sn": [[9.624, 1.02, 7.825], [8.438, 4.412, 9.688], [4.848, 6.064, 0.424], [6.504, 7.42, 2.883], [2.585, 1.441, 1.138], [4.164, 6.926, 5.441], [6.739, 1.425, 7.091], [5.753, 5.644, 7.926], [9.334, 7.675, 1.211], [0.335, 4.426, 4.075], [7.231, 10.455, 2.445], [0.242, 10.298, 3.077], [3.994, 2.825, 9.148], [3.722, 10.362, 3.781], [5.794, 3.299, 2.013], [9.367, 7.901, 8.104], [6.184, 4.433, 5.072]]}}, "run_times": ["r²SCAN response to a field in our DFT code, 4 runs (98 to 101 atoms): 25 to 28 s each on one H100."]}